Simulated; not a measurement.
{"formula": "Cs3KZn2H8", "space_group": "P-3m1", "property": "spin–orbit splittings at the band edges", "method": {"name": "r²SCAN with spin–orbit coupling", "program": "dft", "known_error": "In our tests on 11 semiconductors with no atom heavier than tellurium, r²SCAN's split-off energies were typically 5% under the measured ones (in Carrier and Wei, arXiv:cond-mat/0403409), while its gaps are usually too narrow, and its spin splittings have had only one test against measurement (Sakano et al., arXiv:1205.3005)."}, "notes": ["The bands, and so the gap, were made self-consistent with spin–orbit coupling, with no atom moved.", "The crystal has an inversion, which with time reversal keeps every level twofold, so no band's spins are split.", "The remaining notes are on the crystal's structure and ground state.", "The gap in r²SCAN is typically 20 to 30% too narrow, by our tests."], "values": {"r²SCAN_gap_without_the_coupling_eV": 4.14, "r²SCAN_gap_with_the_coupling_eV": 4.14, "valence_top_at": "Γ", "conduction_bottom_at": "K", "valence_spin_splitting_meV": 0, "valence_spin_splitting_coefficient_α_eV_Å": 0, "conduction_spin_splitting_meV": 0, "conduction_spin_splitting_coefficient_α_eV_Å": 0}, "structure": {"cell": {"a": 6.314, "c": 8.366}, "sites": [["Cs", "1a", 0, 0, 0], ["Cs", "2d", "1/3", "2/3", 0.3089], ["K", "1b", 0, 0, 0.5], ["Zn", "2d", "1/3", "2/3", 0.7586], ["H", "2d", "1/3", "2/3", 0.9519], ["H", "6i", 0.192, 0.808, 0.6863]], "relaxed_in": "r²SCAN", "starting_structure": "a calculated one from the Alexandria database"}, "ground_state": {"method": "r²SCAN", "program": "dft", "energy_above_hull_meV_per_atom": 21, "magnetic_order": "none"}, "notes_on_the_results": {"notes": ["Without the coupling, neither edge is a threefold level that lies clear of the other bands, so no split-off energy is given."]}, "run_times": {"this_property": ["r²SCAN+SOC single point with band energies (14 atoms, 36 k-points, with a search for the band edges over many further k-points): 9 s on 16 vCPUs (Intel Xeon)."]}}